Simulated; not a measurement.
{"formula": "Ce2O2Te", "space_group": "I4/mmm", "property": "shifts of the vibrations at Γ with pressure", "method": {"name": "harmonic modes at Γ, from force constants by displacements in r²SCAN, in cells with 1% less and more volume, with the shape and atoms relaxed, in the same magnetic order", "program": "The DFT code, with our own scripts for the modes and their slopes", "known_error": "We haven't tested a magnet's slopes against measurement, but in 14 insulators without moments, half of 62 measured slopes, all under 10 cm⁻¹ per GPa, were met within 0.4."}, "notes": ["A Grüneisen parameter is −d ln ν/d ln V, and a slope is that times the frequency over the bulk modulus, both at zero pressure and 0 K.", "In our tests, two codes' Grüneisen parameters differed by up to 0.15 for lines above 170 cm⁻¹, and mostly by up to 0.4 for those from 90 to 150, and none under 90 was compared. For a line near 90 cm⁻¹ that pressure softens fast, they were −5.9 and −4.4.", "Polar modes are taken at their transverse frequencies.", "The magnetic order lowers the symmetry, and so splits some lines. Their means are given.", "The values leave out spin–orbit coupling.", "The remaining notes are on the crystal's structure and ground state.", "r²SCAN leaves the 4f electron of trivalent Ce at the Fermi level, which can make an insulator a metal. A partly filled 4f shell has several states in r²SCAN, and a calculation can end in one that is up to 0.1 eV per atom above the lowest.", "Beside the open 4f shell of trivalent Ce, Eu or Yb, the gap in r²SCAN usually opens at the 4f levels, and was 4 to 8 times too narrow in our tests on five oxides.", "r²SCAN can choose the wrong magnetic order, or give one to a crystal that really has none."], "caution": "Some of these results are doubtful; see the notes after them.", "structure": {"cell": {"a": 4.079, "c": 12.968}, "sites": [["Ce", "4e", 0, 0, 0.3414], ["O", "4d", 0, 0.5, 0.25], ["Te", "2a", 0, 0, 0]], "relaxed_in": "r²SCAN", "starting_structure": "a measured one from the Crystallography Open Database"}, "values": {"highest_mode_slope_cm-1_per_GPa": 5.4, "highest_mode_gruneisen_parameter": 0.89, "least_gruneisen_parameter_of_modes_from_50_cm-1": 0.4, "modes": [{"frequency_cm-1": 67, "symmetry": "Eu", "allowed_in": "infrared", "gruneisen_parameter": 5.5, "slope_cm-1_per_GPa": 5.4, "kinetic_energy_and_motion": "Te 70%, Ce 30%"}, {"frequency_cm-1": 97, "symmetry": "A2u", "allowed_in": "infrared", "gruneisen_parameter": 2.8, "slope_cm-1_per_GPa": 3.9, "kinetic_energy_and_motion": "Te 70%, Ce 30%"}, {"frequency_cm-1": 106, "symmetry": "Eg", "allowed_in": "Raman", "gruneisen_parameter": 1.0, "slope_cm-1_per_GPa": 1.6, "kinetic_energy_and_motion": "Ce 100%"}, {"frequency_cm-1": 194, "symmetry": "A1g", "allowed_in": "Raman", "gruneisen_parameter": 0.8, "slope_cm-1_per_GPa": 2.2, "kinetic_energy_and_motion": "Ce 100%"}, {"frequency_cm-1": 251, "symmetry": "Eu", "allowed_in": "infrared", "gruneisen_parameter": 1.97, "slope_cm-1_per_GPa": 7.1, "kinetic_energy_and_motion": "O 92%; stretches Ce–O"}, {"frequency_cm-1": 300, "symmetry": "B1g", "allowed_in": "Raman", "gruneisen_parameter": 0.83, "slope_cm-1_per_GPa": 3.6, "kinetic_energy_and_motion": "O 100%; stretches Ce–O"}, {"frequency_cm-1": 393, "symmetry": "A2u", "allowed_in": "infrared", "gruneisen_parameter": 0.4, "slope_cm-1_per_GPa": 2.3, "kinetic_energy_and_motion": "O 93%; stretches Ce–O"}, {"frequency_cm-1": 418, "symmetry": "Eg", "allowed_in": "Raman", "gruneisen_parameter": 0.89, "slope_cm-1_per_GPa": 5.4, "kinetic_energy_and_motion": "O 100%; stretches Ce–O"}], "bulk_modulus_GPa": 69, "percent_change_of_axes_for_1_percent_of_volume": {"a": 0.27, "c": 0.46}}, "ground_state": {"method": "r²SCAN", "program": "dft", "energy_above_hull_meV_per_atom": 0, "magnetic_order": "ferromagnetic", "kind_of_order_is_decided_in_this_method": false}, "notes_on_the_results": {"notes": ["Its harmonic spectrum, by frozen waves, isn't settled, since shifts of the atoms by about 0.003 Å changed the energy or the moments by more than harmonic forces allow. So its stability isn't known, and the same may have spoilt the numbers here.", "The remaining notes are on the crystal's structure and ground state.", "A distortion to a lower symmetry strains the crystal by up to 0.6% and shifts atoms by up to 0.03 Å, which is averaged out in the structure that is given."]}, "run_times": {"this_property": ["r²SCAN relaxation in a fixed cell, 7 runs (10 atoms, 200 k-points, spin-polarised): from 66 s (1 step) to 3.6 min (6 steps) on 16 vCPUs (AMD EPYC), summing to 16 min.", "r²SCAN finite-difference Γ-point phonons with their ground state, 3 runs (10 atoms, 200 k-points, spin-polarised): 12 to 30 min each on 16 vCPUs (Intel Xeon), summing to 57 min.", "Together these used 20 vCPU-hours."]}}